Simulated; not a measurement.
{"formula": "C5H9LiO2", "space_group": "P2_1/c", "property": "Bader charges", "method": {"name": "r²SCAN+rVV10, with Bader's analysis of the density", "program": "our DFT code", "known_error": "In our tests on over 100 crystals, our DFT code's and VASP's mean charges of an element differed by 0.01 e in the median, and by about 0.3 e at most, in perchlorates, where our DFT code's match a calculation with all the electrons."}, "notes": ["Sites are numbered by element in the order of the structure's list, and are given only where an element's atoms differ by 0.05 e or more.", "A Bader charge is not an oxidation state: in a salt it's usually smaller, and in an alloy it also counts how the atoms share the space.", "Our own script averages the atoms' charges, and gives any maximum of the density on a bond between two like atoms of a non-metal or metalloid to those atoms.", "The remaining notes are on the crystal's structure and ground state.", "The gap in r²SCAN+rVV10 is typically 20 to 30% too narrow, by our tests."], "values": {"mean_charges_e": {"Li": 0.9, "H": 0.01, "C": 0.35, "O": -1.36}, "charges_of_unlike_sites_e": {"H1": 0.06, "H2": 0.03, "H3": 0.01, "H4": -0.01, "H5": -0.02, "H6": -0.01, "H7": 0.0, "H8": 0.0, "H9": 0.0, "C1": 1.71, "C2": -0.01, "C3": 0.04, "C4": 0.04, "C5": -0.01}, "mean_basin_volumes_Å3": {"Li": 3.0, "H": 7.3, "C": 8.1, "O": 16.7}}, "structure": {"cell": {"a": 14.182, "b": 4.891, "c": 8.311, "beta": 96.84}, "sites": [["Li", "4e", 0.0036, 0.0998, 0.1459], ["H", "4e", 0.1488, 0.1551, 0.4063], ["H", "4e", 0.214, 0.196, 0.5954], ["H", "4e", 0.2235, 0.7984, 0.8695], ["H", "4e", 0.2825, 0.7142, 0.566], ["H", "4e", 0.3143, 0.1056, 0.291], ["H", "4e", 0.3687, 0.1414, 0.4902], ["H", "4e", 0.3898, 0.6336, 0.2802], ["H", "4e", 0.4481, 0.6897, 0.4769], ["H", "4e", 0.4754, 0.6034, 0.8143], ["C", "4e", 0.1027, 0.5948, 0.0889], ["C", "4e", 0.182, 0.0401, 0.5118], ["C", "4e", 0.2563, 0.6573, 0.9621], ["C", "4e", 0.3397, -0.0106, 0.4005], ["C", "4e", 0.4178, 0.7077, 0.8657], ["O", "4e", 0.0584, 0.047, 0.6832], ["O", "4e", 0.083, 0.6587, 0.5561]], "relaxed_in": "r²SCAN+rVV10", "starting_structure": "a measured one from the Crystallography Open Database"}, "ground_state": {"method": "r²SCAN+rVV10", "program": "our DFT code", "energy_above_hull_meV_per_atom": 51, "magnetic_order": "none"}, "notes_on_the_results": {"notes": ["The remaining notes are on the crystal's structure and ground state.", "Its volume ends 9% smaller and its cell's c ends 6% shorter than in the measured structure from which it began. The calculation leaves out thermal and zero-point expansion."]}, "run_times": {"this_property": ["Our DFT code, r²SCAN+rVV10 single point with Bader charges (68 atoms, 80 k-points): 29 s on 16 vCPUs (AMD EPYC)."]}}